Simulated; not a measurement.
{"title": "On SnF₄(001), one Sn atom takes 1 CF₃COO in exchange for the surface's halide", "sort": "ligand exchange", "process": "A model of a step in thermal atomic layer etching. Materials and reagents are varied systematically, so this pair needn't be a known or workable etch.", "surface": "SnF₄(001). The reacting atom is one of the top Sn atoms, chosen for its low coordination. It starts with 6 F as neighbours, of which 2 F are terminal.", "notation": "Each energy is that of its equation's right side less the left, so it's negative where energy is released. What isn't in square brackets is a gas.", "series": [{"series": "On fluorides and fluorinated surfaces, a metal atom takes 1 CF₃COO in exchange for the surface's halide", "what_changes": "the surface", "here": "SnF₄(001)"}, {"series": "On SnF₄(001), one Sn atom takes 1 of an anionic ligand in exchange for the surface's halide", "what_changes": "the ligand", "here": "CF₃COO"}, {"series": "On SnF₄(001), one Sn atom takes one CF₃COO after another", "what_changes": "their number", "here": 1}], "method": {"slab": "The slab was cut from the crystal, at r²SCAN+rVV10's lattice, as a stoichiometric and nonpolar one whose ending the learned potential PET-MAD chose. Both its sides were relaxed in r²SCAN+rVV10 before its lowest atoms were held. For this record DFT relaxed all but the 40 held atoms of the slab's 150 (Sn₃₀F₁₂₀), in a periodic cell of 12.84 by 12.84 Å at 90° (1.65 nm²) that is 30 Å high.", "dft": "Plane-wave PAW DFT in our DFT code, with a cutoff of 570 eV (around which the plane waves fade out), the Γ point alone, Gaussian smearing of 0.02 eV and a dipole correction. Each gas is one molecule in a box, at the same cutoff. Structures were converged on r²SCAN+rVV10's own forces, to 0.03 eV/Å unless a doubt says otherwise, by our optimiser, in which a learned potential only chooses the next point. Each energy is then a single point with a search for lower electronic states, magnetic ones included. The values in HSE06-D3(BJ), rev-vdW-DF2, RPBE and ωB97M-V are such single points on r²SCAN+rVV10's structures, and not those methods' own minima or saddles. RPBE has no dispersion term, so can put a state that dispersion binds, as it does a large adsorbed molecule, far too high.", "search": "Each changed surface was searched with the potential PET-MAD-S 1.6, learned from r²SCAN without spin, with D3(BJ) added, in 144 to 480 relaxations from random starts, short hot dynamics, ligands placed anew and hops of anions. Only forms in which every ligand is whole and bonded to the reacting atom, and no other metal atom has moved by over 1.6 Å, were counted. Those counts include a deeper search, from new starts and with more moves of anions, for the surface without its Sn atom and 4 F. The vacancy was also searched without the limit on moves, which gained 0.1 eV at most. Molecules' shapes and spins were searched with the learned potential OrbMol-v2. DFT relaxed the lowest one or few of each, and its own lowest is given. A lower form may exist.", "crystal": "The bulk crystal is SnF₄ in the space group I4/mmm, relaxed in r²SCAN+rVV10, with a 6×6×7 mesh of k-points."}, "known_errors": ["This sort missed our check against the temperatures at which chlorosilanes and TiCl₄ begin to etch fluoride powders, which tests only an order. Over 17 cases, the energy of an atom's whole removal from one flat face in r²SCAN+rVV10 put 28 of 38 like pairs (74%) in the measured order, where the mark was 75% and chance gives 50%. Those cases rest on seven slabs, and no other ligand or sort of surface was tested.", "A search with twice the effort and another seed led DFT to a form of one of the changed surfaces over 0.1 eV lower in 11 of 46 repeated cases (by up to 1.33 eV). Those repeats were made without any deeper search. On halides, slabs with 1.5 to 2.1 times the atoms changed 12 cases' energies by 0.076 eV on average (2.1% of their mean size), and by at most 0.22. VASP, on the same structures and where it found the same total moments, changed 26 cases' energies by 0.035 eV on average (1.3% of their mean size), and by at most 0.18. A finer k-mesh changed 24 cases' energies by 0.007 eV on average (0.2% of their mean size), and by at most 0.08.", "With two or more ligands on the atom, one search alone can miss a far lower form. ", "Molecules and crystals passed our check of the changes between like cases, against measured or tabulated enthalpies, which include the vibrations that these energies lack. r²SCAN+rVV10's mean errors, with their shares of the enthalpies' mean size, were 0.17 eV (5%) for 19 sublimations of halides, 0.10 eV (9%) for 13 gaseous dimers and adducts, 0.31 eV (33%) for 9 gas reactions that each exchange two to four F for Cl (half of it from InF₃ alone) and 0.33 eV (35%) for 4 reactions that form gaseous acetylacetonates. In the first two groups its values mostly lie above the enthalpies. On r²SCAN+rVV10's structures the four shares were 4, 8, 50 and 52% in HSE06-D3(BJ); 11, 10, 39 and 46% in rev-vdW-DF2; 43, 42, 41 and 53% in RPBE; 4, 5, 35 and 24% in ωB97M-V.", "Energies are electronic ones, extrapolated to no smearing, with no zero-point, thermal or entropy terms and no spin–orbit coupling. They hold for this slab and coverage, and the slab's size wasn't varied for this case.", "These are differences between minima. No barrier was calculated, nor any decomposition of the ligands, and each gas is the one written molecule, though some would condense or form larger ones."], "values": [{"quantity": "energy to take up the last ligand from its acid", "definition": "[the starting surface] + CF₃COOH → [the surface with 1 CF₃COO on its Sn atom and 1 F fewer] + HF", "eV": {"r²SCAN+rVV10": 0.08, "HSE06-D3(BJ)": 0.15, "rev-vdW-DF2": 0.11, "RPBE": 0.54, "ωB97M-V": 0.05}, "agreement": "The 4 methods with dispersion agree on the sign, and span 0.10 eV. RPBE, without dispersion, has the same sign as r²SCAN+rVV10."}, {"quantity": "energy for the atom to leave with its ligands", "definition": "[the surface with 1 CF₃COO on its Sn atom and 1 F fewer] → [the surface without its Sn atom and 4 F] + SnF₃(CF₃COO)", "eV": {"r²SCAN+rVV10": 4.41, "HSE06-D3(BJ)": 3.88, "rev-vdW-DF2": 3.14, "RPBE": 1.04, "ωB97M-V": 4.22}, "agreement": "The 4 methods with dispersion agree on the sign, and span 1.27 eV, or 29% of r²SCAN+rVV10's value. RPBE, without dispersion, has the same sign as r²SCAN+rVV10."}, {"quantity": "energy for the atom to leave as its plain halide", "definition": "[the starting surface] → [the surface without its Sn atom and 4 F] + SnF₄", "eV": {"r²SCAN+rVV10": 4.56, "HSE06-D3(BJ)": 4.04, "rev-vdW-DF2": 3.28, "RPBE": 1.47, "ωB97M-V": 4.3}, "agreement": "The 4 methods with dispersion agree on the sign, and span 1.28 eV, or 28% of r²SCAN+rVV10's value. RPBE, without dispersion, has the same sign as r²SCAN+rVV10."}, {"quantity": "energy of the whole removal from this site", "definition": "[the starting surface] + CF₃COOH → [the surface without its Sn atom and 4 F] + SnF₃(CF₃COO) + HF", "eV": {"r²SCAN+rVV10": 4.48, "HSE06-D3(BJ)": 4.02, "rev-vdW-DF2": 3.25, "RPBE": 1.58, "ωB97M-V": 4.28}, "agreement": "The 4 methods with dispersion agree on the sign, and span 1.23 eV, or 27% of r²SCAN+rVV10's value. RPBE, without dispersion, has the same sign as r²SCAN+rVV10."}, {"quantity": "energy of the whole removal from the bulk crystal", "definition": "[one Sn atom's share of the bulk crystal] + CF₃COOH → SnF₃(CF₃COO) + HF", "eV": {"r²SCAN+rVV10": 2.05, "HSE06-D3(BJ)": 1.72, "rev-vdW-DF2": 1.44, "RPBE": 0.41, "ωB97M-V": 1.94}, "agreement": "The 4 methods with dispersion agree on the sign, and span 0.61 eV, or 30% of r²SCAN+rVV10's value. RPBE, without dispersion, has the same sign as r²SCAN+rVV10."}], "states": {"about": "All of these are r²SCAN+rVV10's, unless a key names another method. An atom's number is its place in the cell, and a bonded neighbour is any atom within about 1.3 times the sum of the covalent radii. A slab's gap and edges are those of the whole thin slab at its k-points, surface states and underside included, so they aren't the material's own. Where a molecule has no bound empty level, its LUMO is a state of its box. The dipole is the whole cell's, and is positive where its positive end is on top. Numbers differ from state to state. Positions are those of the reacting atom, its ligands and their bonded neighbours, or of the atoms around a vacancy, with the vacuum along +z.", "each": [{"state": "the starting surface", "formula": "Sn₃₀F₁₂₀", "bonded_neighbours_Å": {"Sn13": "F79 1.87, F80 1.89, F78 2.03, F83 2.03, F117 2.03, F92 2.03"}, "bonds_that_tie_it_to_the_surface_Å": {"Sn13": [2.03, 2.03, 2.03, 2.03]}, "bader_charges_e": {"Sn13": 2.87}, "gap_eV": {"r²SCAN+rVV10": 4.47, "HSE06-D3(BJ)": 5.94}, "band_edges_from_the_vacuum_eV": {"r²SCAN+rVV10": {"highest_filled": -11.32, "lowest_empty": -6.85}, "HSE06-D3(BJ)": {"highest_filled": -12.55, "lowest_empty": -6.61}}, "dipole_e_Å": 0.0, "positions_Å": "Sn13 6.42 0.00 15.54; F78 7.06 1.93 15.56; F79 6.42 0.00 17.41; F80 6.42 0.00 13.65; F83 8.35 -0.64 15.56; F92 5.78 -1.93 15.56; F117 4.49 0.64 15.56"}, {"state": "the surface with 1 CF₃COO on its Sn atom and 1 F fewer", "formula": "Sn₃₀C₂O₂F₁₂₂", "other_starts_relaxed_by_dft_lie_higher_by_eV": [0.0, 0.16], "bonded_neighbours_Å": {"Sn13": "F79 1.89, F78 2.03, F91 2.03, F116 2.04, F77 2.04, O156 1.99"}, "bonds_that_tie_it_to_the_surface_Å": {"Sn13": [2.03, 2.03, 2.04, 2.04]}, "ligands'_bonds_to_metal_atoms_Å": ["CF₃COO: O156–Sn13 1.99"], "rise_from_its_starting_place_Å": -0.02, "bader_charges_e": {"Sn13": 2.81, "O150": -1.2, "O156": -1.16, "sum over the ligands": -0.6}, "gap_eV": {"r²SCAN+rVV10": 2.37, "HSE06-D3(BJ)": 3.56}, "band_edges_from_the_vacuum_eV": {"r²SCAN+rVV10": {"highest_filled": -9.05, "lowest_empty": -6.68}, "HSE06-D3(BJ)": {"highest_filled": -10.02, "lowest_empty": -6.46}}, "dipole_e_Å": 0.15, "positions_Å": "Sn13 6.45 -0.06 15.52; F77 7.02 1.90 15.65; F78 8.44 -0.44 15.41; F79 6.40 0.04 13.64; F91 5.56 -1.88 15.41; F116 4.55 0.66 15.65; O150 7.52 -2.20 17.26; C151 7.09 -1.31 17.94; C152 7.12 -1.35 19.49; F153 5.87 -1.30 19.96; F154 7.70 -2.46 19.91; F155 7.80 -0.30 19.95; O156 6.53 -0.20 17.50"}, {"state": "CF₃COOH", "formula": "C₂HO₂F₃", "bonded_neighbours_Å": {"H1": "O2 0.97"}, "bader_charges_e": {"H1": 0.61, "O8": -1.18}}, {"state": "HF", "formula": "HF", "bonded_neighbours_Å": {"H1": "F2 0.92"}, "bader_charges_e": {"H1": 0.72, "F2": -0.72}}, {"state": "the surface without its Sn atom and 4 F", "formula": "Sn₂₉F₁₁₆", "other_starts_relaxed_by_dft_lie_higher_by_eV": [0.0, 0.07, 0.16], "bonded_neighbours_Å": {"F82": "Sn4 1.90", "F78": "Sn21 1.90", "F77": "Sn10 1.86", "F79": "Sn20 1.90", "Sn21": "F113 1.88, F78 1.90, F114 1.92, F123 2.08, F112 2.10, F143 2.13", "Sn15": "F92 1.86, F93 1.88, F102 2.00, F124 2.01, F91 2.04", "Sn10": "F77 1.86, F70 1.88, F67 2.00, F68 2.01, F69 2.04", "Sn20": "F105 1.89, F79 1.90, F111 2.02, F75 2.03, F99 2.04, F110 2.04"}, "gap_eV": {"r²SCAN+rVV10": 3.42, "HSE06-D3(BJ)": 4.88}, "dipole_e_Å": 0.05, "positions_Å": "Sn10 7.72 16.62 15.20; Sn15 5.11 9.08 15.18; Sn20 5.14 15.41 11.73; Sn21 2.71 14.12 15.61; F77 7.22 15.30 16.40; F78 4.50 13.52 15.63; F79 5.30 15.49 13.62; F82 8.34 12.18 15.63"}, {"state": "SnF₃(CF₃COO)", "formula": "SnC₂O₂F₆", "bonded_neighbours_Å": {"Sn1": "F4 1.89, F2 1.89, F3 1.89, O5 2.12, O11 2.24, C6 2.51"}, "bader_charges_e": {"Sn1": 2.66, "F2": -0.69, "F3": -0.69, "F4": -0.69, "O5": -1.18, "O11": -1.18}, "homo_lumo_gap_eV": {"r²SCAN+rVV10": 5.7, "HSE06-D3(BJ)": 6.97}, "positions_Å": "Sn1 10.62 8.25 8.45; F2 10.41 9.39 9.94; F3 11.78 6.91 9.11; F4 11.58 8.95 6.98; O5 9.05 6.89 8.03; C6 8.30 7.83 7.59; C7 6.90 7.44 7.09; F8 6.22 6.85 8.07; F9 6.23 8.51 6.69; F10 7.02 6.60 6.07; O11 8.70 9.01 7.58"}, {"state": "SnF₄", "formula": "SnF₄", "bonded_neighbours_Å": {"Sn1": "F5 1.88, F4 1.88, F2 1.88, F3 1.88"}, "bader_charges_e": {"Sn1": 2.72, "F5": -0.68}}]}, "run_times": ["r²SCAN+rVV10 relaxation in our DFT code, with the learned potential PET-MAD choosing the steps, 13 runs (145 to 156 atoms): 55 to 253 s each on 16 vCPUs (AMD EPYC, Intel Xeon).", "r²SCAN+rVV10 single point in our DFT code, with a search for lower electronic states, 13 runs (145 to 156 atoms): 74 to 197 s each on 16 vCPUs (AMD EPYC, AMD EPYC 9755, Intel Xeon 6975P-C).", "search for low forms with the learned potential PET-MAD and D3(BJ), 5 runs (145 to 156 atoms): 1,946 to 8,498 s each on 16 vCPUs (AMD EPYC, Intel Xeon).", "search for low forms with the learned potential PET-MAD and D3(BJ) (150 atoms): 3,029 s on 32 vCPUs (AMD EPYC).", "rev-vdW-DF2 single point in our DFT code, with a search for lower electronic states, 4 runs (145 to 156 atoms): 54 to 141 s each on 16 vCPUs (AMD EPYC, Intel Xeon).", "RPBE single point in our DFT code, with a search for lower electronic states, 4 runs (145 to 156 atoms): 41 to 105 s each on 16 vCPUs (AMD EPYC).", "HSE06-D3(BJ) single point in our DFT code, with a search for lower electronic states, 2 runs (145 to 150 atoms): 19 to 20 s each on one H200.", "ωB97M-V single point in our DFT code, with a search for lower electronic states, 2 runs (145 to 150 atoms): 34 to 40 s each on one H200.", "HSE06-D3(BJ) single point in our DFT code, with a search for lower electronic states (156 atoms): 19 s on one H100.", "ωB97M-V single point in our DFT code, with a search for lower electronic states (156 atoms): 55 s on one H100.", "search for a molecule's low forms with the learned potential OrbMol-v2, 4 runs (2 to 11 atoms): 13 to 29 s each on 8 vCPUs (AMD EPYC, Intel Xeon).", "r²SCAN+rVV10 relaxation of a molecule in our DFT code, with the learned potential OrbMol-v2 choosing the steps, 4 runs (2 to 11 atoms): 12 to 65 s each on 16 vCPUs (AMD EPYC, Intel Xeon).", "r²SCAN+rVV10 single point of a molecule in our DFT code, with a search for lower electronic states, 3 runs (2 to 8 atoms): 32 to 38 s each on 8 vCPUs (AMD EPYC).", "rev-vdW-DF2 single point of a molecule in our DFT code, with a search for lower electronic states, 3 runs (2 to 8 atoms): 18 to 27 s each on 8 vCPUs (AMD EPYC).", "RPBE single point of a molecule in our DFT code, with a search for lower electronic states, 3 runs (2 to 8 atoms): 9 to 14 s each on 8 vCPUs (AMD EPYC).", "HSE06-D3(BJ) single point of a molecule in our DFT code, with a search for lower electronic states, 2 runs (5 to 8 atoms): 10 to 15 s each on one H200.", "ωB97M-V single point of a molecule in our DFT code, with a search for lower electronic states, 2 runs (5 to 8 atoms): 13 to 19 s each on one H200.", "HSE06-D3(BJ) single point of a molecule in our DFT code, with a search for lower electronic states (2 atoms): 19 s on 8 vCPUs (AMD EPYC).", "ωB97M-V single point of a molecule in our DFT code, with a search for lower electronic states (2 atoms): 66 s on 8 vCPUs (AMD EPYC).", "r²SCAN+rVV10 single point of a molecule in our DFT code, with a search for lower electronic states (11 atoms): 62 s on 16 vCPUs (Intel Xeon Platinum 8375C).", "rev-vdW-DF2 single point of a molecule in our DFT code, with a search for lower electronic states (11 atoms): 34 s on 16 vCPUs (Intel Xeon 6975P-C).", "RPBE single point of a molecule in our DFT code, with a search for lower electronic states (11 atoms): 29 s on 16 vCPUs (Intel Xeon).", "HSE06-D3(BJ) single point of a molecule in our DFT code, with a search for lower electronic states (11 atoms): 9 s on one H100.", "ωB97M-V single point of a molecule in our DFT code, with a search for lower electronic states (11 atoms): 16 s on one H100.", "HSE06-D3(BJ) single point in our DFT code, with a search for lower electronic states (145 atoms): 587 s on 16 vCPUs (Intel Xeon 6975P-C).", "ωB97M-V single point in our DFT code, with a search for lower electronic states (145 atoms): 1,337 s on 16 vCPUs (AMD EPYC).", "r²SCAN+rVV10 single point of the bulk crystal in our DFT code, with a search for lower electronic states (5 atoms): 7 s on 16 vCPUs (AMD EPYC).", "rev-vdW-DF2 single point of the bulk crystal in our DFT code, with a search for lower electronic states (5 atoms): 5 s on 16 vCPUs (AMD EPYC).", "RPBE single point of the bulk crystal in our DFT code, with a search for lower electronic states (5 atoms): 6 s on 16 vCPUs (AMD EPYC).", "HSE06-D3(BJ) single point of the bulk crystal in our DFT code, with a search for lower electronic states (5 atoms): 16 s on one H200.", "ωB97M-V single point of the bulk crystal in our DFT code, with a search for lower electronic states (5 atoms): 18 s on one H100."]}